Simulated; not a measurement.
{"formula": "Au2O(SeO3)2", "space_group": "Pba2", "property": "point defect", "of": {"defect": "interstitial Cu"}, "method": {"name": "HSE06 supercell at one k-point, with the atoms held where r²SCAN+rVV10 left them after a search in PBEsol, and corrected for its size", "program": "VASP 6.6.1, with our DFT code for the band gap and the permittivities, and pydefect 0.10.1 for the correction", "known_error": "This sort of defect wasn't checked systematically, but donors' levels deeper than 0.1 eV were 0.3 eV from measured ones on average, and anion vacancies' 0.5 eV."}, "notes": ["Charges from +3 to −1 were calculated, in a supercell of 88 atoms whose images lie 10.5 Å apart. There, at one mean-value k-point, away from Γ, VASP relaxed 15 defect structures with PBEsol, and then, with r²SCAN+rVV10, the best at each charge that the defect held. A relaxation stops, often at its first step in the second functional, once it is predicted to gain under 4 meV more in the first or 8 meV in the second, and that gain is counted. One that runs out of steps may have up to 50 meV left. The size correction (after Kumagai and Oba) uses a static permittivity of 4.3 to 9.6 by axis.", "Each charge's spin was chosen at a k-point that splits degenerate levels, and in PBEsol unless another came close there, so a higher one may be the true one. Only its likeliest places were calculated, so a lower one may have been missed. Only the nearest neighbours are listed, so longer bonds may be left out.", "The remaining notes are on the crystal's structure and ground state.", "In our tests on compounds of Rh, Ir, Pd, Pt or Au with oxygen or a halogen, the gap in r²SCAN+rVV10 was typically 30 to 50% narrower than HSE06's, which may itself be too wide."], "caution": "Some of these results are doubtful; see the notes after them.", "values": {"host_band_gap_eV": 3.0, "stable_charges": [2, 1, 0, -1], "further_charges_may_be_stable": true, "transition_levels": [{"charges": "+2/+1", "above_valence_band_eV": 0.84, "below_conduction_band_eV": 2.16}, {"charges": "+1/0", "above_valence_band_eV": 2.33, "below_conduction_band_eV": 0.67}, {"charges": "0/-1", "above_valence_band_eV": 2.94, "below_conduction_band_eV": 0.06}]}, "structure": {"cell": {"a": 6.911, "b": 11.419, "c": 3.977}, "sites": [["Au", "4c", 0.1927, 0.0645, 0], ["Se", "4c", 0.1059, 0.3271, 0.2644], ["O", "2a", 0, 0, 0.6879], ["O", "4c", 0.0324, 0.2107, 0.0148], ["O", "4c", 0.1223, 0.6247, 0.3614], ["O", "4c", 0.1587, 0.4173, 0.9298]], "relaxed_in": "r²SCAN+rVV10", "starting_structure": "a calculated one from the Materials Project"}, "ground_state": {"method": "r²SCAN+rVV10", "program": "our DFT code", "energy_above_hull_meV_per_atom": 5, "magnetic_order": "none"}, "notes_on_the_results": {"notes": ["VASP then ran HSE06 on five of the defect's structures and on the perfect cell, with the atoms held. Those are the states that were stable in r²SCAN or might become so, with any other spin that lay lowest in PBEsol but that neither of the two could hold, and the hybrid hasn't tested any other charge. The valence-band top is the perfect cell's highest level, moved by r²SCAN's step from its k-point to the true top, and the gap of 3.0 eV is HSE06's by our DFT code. These values leave out spin–orbit coupling, which widens the ground state's gap by 0.03 eV.", "As the Fermi level rises through the gap, the defect's charge goes from +2 to +1, then 0, then −1. (+2/+1) lies 0.84 eV above the valence-band top and 2.16 eV below the conduction-band bottom. (+1/0) lies 2.33 eV above the valence-band top and 0.67 eV below the conduction-band bottom. (0/−1) lies 2.94 eV above the valence-band top and 0.06 eV below the conduction-band bottom.", "Counting from the valence-band top, the study from r²SCAN+rVV10's energies, in the same gap, has (+2/+1) at 0.77 eV; (+1/0) at 2.14 eV. That study's energy at a charge of 0 isn't plain r²SCAN's, whose self-interaction tends to spread a carrier. The trapped electron's energy is taken from its orbital, as calculated in the same structure without that carrier. Not all of that study's levels are settled.", "At a charge of +1, it has 4 O at 1.98 to 2.40 Å and 1 Se at 2.40 Å. At a charge of 0, with one unpaired electron and 53% of the atoms' spin on one Au, it has 2 O at 1.85 to 1.94 Å. At a charge of +2, with one unpaired electron and 69% of the atoms' spin on one Cu, it has 4 O at 2.00 to 2.18 Å. At a charge of −1, with two unpaired electrons and 54% of the atoms' spin on two Au, it has 4 O at 1.98 to 2.36 Å and 1 Se at 2.34 Å.", "At a charge of −1, HSE06 leaves a force of 0.8 eV/Å, net of any in the perfect cell, on an atom, so that state might gain up to some tenths of an eV by relaxing. With self-interaction taken out, the study in r²SCAN traps an electron 0.85 eV from the conduction-band bottom, at a charge of 0. Methods can differ by half an eV or more on such a carrier, even on one structure.", "At a charge of +3 at least one starting structure didn't settle, or rearranged the whole cell, and is left out. Where Cu has a partly filled d or f shell, its levels are less sure, since its structures and spins come from semilocal functionals, and a hybrid too can misplace such a shell.", "No starting structure put a second electron into the first one's distortion, so a state with two may lie lower than any here, which would deepen its level or add one.", "The level (0/−1) lies so near the conduction-band bottom that the charge −1 may not be stable. HSE06 often makes so wide a gap too narrow, by a few tenths of an eV or, in the widest, by over 2 eV, so levels may lie further from one edge or both than is given, and one just inside the true gap may be missed."]}, "run_times": {"this_property": ["Our DFT code, r²SCAN single point, 2 runs (22 atoms): 20 s (30 k-points) and 49 s (120 k-points) on 4 vCPUs (AMD EPYC).", "Our DFT code, r²SCAN single point with band energies (22 atoms, 30 k-points, bands at 72 k-points): 19 s on 16 vCPUs (AMD EPYC).", "Our DFT code, r²SCAN single point with band energies, 3 runs (22 atoms): from 22 s (30 k-points, bands at 8 k-points) to 32 s (30 k-points, bands at 26 k-points) on 4 vCPUs (AMD EPYC), summing to 81 s.", "Our DFT code, HSE06 single point with band energies (22 atoms, 30 k-points, bands at 2 k-points): 1.9 min on 16 vCPUs (AMD EPYC).", "Our DFT code, r²SCAN DFPT Γ-point phonons, permittivity and Born charges with their ground state (22 atoms, 48 k-points, further k-points of its own for the field's response): 12 min on 4 vCPUs (Intel Xeon Platinum 8124M).", "pydefect, finite-size charge corrections, 27 runs: 2 to 4 s each on 4 vCPUs, summing to 62 s.", "Its runs, timed or not, include those on the perfect crystal, and the semilocal search for the defect's structures."]}}